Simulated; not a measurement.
{"subject": "Diffusion of one Ag adatom on Ir(111) under 3% of biaxial tension", "series": ["Adatoms on Ir(111) under 3% of biaxial tension, in which the adatom changes", "Ag adatoms on Ir(111), under strain, in which the biaxial strain changes"], "substrate": "The cell has Ir₆₄ and one adatom, in 11.17 × 11.17 Å at 60°, and is 22.1 Å high. It was cut from the fcc crystal (a = 3.834 Å in r²SCAN+rVV10), with close-packed rows along x, and its lowest 32 atoms are held. The clean slab was relaxed in each semilocal method, also from one random shake, which found nothing lower by over 0.02 eV. No other reconstruction was tried, whatever the real face does.", "method": {"r²SCAN+rVV10": "Plane-wave PAW in the DFT code, with a cutoff of 570 eV (the middle of a smooth one), 3 × 3 k-points centred on Γ, Gaussian smearing of 0.15 eV extrapolated to zero, and a dipole correction. Sites and saddles were run without spin, unless a test of each found a lower magnetic state. Each site and saddle is converged to 0.03 eV/Å on DFT's own forces, and each saddle's DFT curvature along its path is negative or nearly zero, unless a doubt says otherwise. Forces had an SCF tolerance of 1e-6 eV an atom, which is looser than the default. Each energy had the default, and the program's search for lower electronic states.", "PBEsol": "Converged in the same way at its own lattice constant (-0.1%), with a cutoff of 420 eV. Its points began at r²SCAN+rVV10's, and it had no search of its own for other sites or paths.", "RPBE": "Converged in the same way at its own lattice constant (+1.4%), with a cutoff of 420 eV. Its points began at r²SCAN+rVV10's, and it had no search of its own for other sites or paths.", "search": "The learned potential PET-MAD-S v1.6.0, corrected to this case's 11 r²SCAN+rVV10 points, proposed the structures. From 6 unlike places it found 2 sites and traced 2 paths between sites, and 4 exchanges with one surface atom, of which DFT followed the lowest if it came within about 0.6 eV of the hops. Every energy here is DFT's, but which sites a saddle joins, and the stability of each point in other directions, rest on that corrected potential. An exchange that DFT didn't follow can still end far below the adatom's lowest site.", "left_out": "The energies have no zero-point or thermal part, and no spin–orbit coupling. The cell is neutral, and the surface has no defects but those named."}, "known_errors": ["No measurement on a strained, capped, alloyed or partly covered metal was compared. Against 87 measured barriers on flat faces, mostly of metals, r²SCAN+rVV10's median error is 26% (0.08 eV), more often too high than too low, which misses our mark of 20%. Between cases that share an adatom or a substrate and differ by over 0.1 eV, it has the right order in 169 of 186 pairs, with a mean error of 47% of the mean difference. The measurements have errors too, and those of different laboratories sometimes differ severalfold. On the 67 that all three have, the median errors are 25% in r²SCAN+rVV10, 26% in PBEsol and 19% in RPBE.", "Against 26 measured adsorption energies of metal atoms, nearly all on metals, r²SCAN+rVV10's median error is 26% (0.53 eV; always guessing the measured median gives 15%), and it binds too strongly in 21. That misses our mark of 10%.", "A harder search from other starts, begun on another potential, was made for 24 random cases of this sort. It changed none of 31 barriers by over 0.03 eV, and 2 more had a value in only one of the searches. Rearranged structures are only met by chance, and it met one over 0.1 eV below the usual search's lowest in 1 of those cases. In one its lowest site was 1.6 eV (20%) higher.", "In 15 random cases on flat metals, two more layers with a finer k-mesh and more vacuum changed barriers by a mean of 0.01 eV (2% of their mean size) and at most 0.03 eV, and adsorption energies by a mean of 0.04 eV (1% or less of their mean size) and at most 0.14 eV. In 1 case the larger cell gave no barrier. In one more the two cells' lowest sites were unlike structures, 2.8 eV apart.", "In 11 random cases on flat metals, a wider cell changed barriers by a mean of 0.01 eV (3% of their mean size) and at most 0.07 eV, and adsorption energies by a mean of 0.04 eV (1% of their mean size) and at most 0.11 eV. In one more the two cells' lowest sites were unlike structures, 1.1 eV apart."], "meanings": "An adsorption energy is from the clean slab and the free atom, and is negative where the atom binds. A barrier for hopping is the highest saddle on the lowest route that was found from the adatom's lowest site to a copy of it, less that site's energy. A structure counts as rearranged, and not as a site, if an atom of the slab has left its place, or if the adatom lies over 2 Å below where it would touch the slab from above (by covalent radii).", "doubts": ["Some of these results are doubtful; see the notes after them."], "energies_eV": {"barrier for hopping, in the easiest direction": {"r²SCAN+rVV10": 0.125, "PBEsol": 0.13, "RPBE": 0.097}, "adsorption energy": {"r²SCAN+rVV10": -3.073, "PBEsol": -2.967, "RPBE": -2.155}}, "agreement_between_methods": ["The barrier for hopping spans 0.033 eV among these 3 methods, or 28% of their mean size.", "The adsorption energy spans 0.918 eV among these 3 methods, or 34% of their mean size.", "They agree on the sign of each energy that more than one of them gives."], "rates_per_second": {"about": "At 25, 100, 250 and 400 °C, for crossing one copy of that saddle from the site that its barrier counts from, by transition-state theory with no tunnelling or recrossing. Every method takes r²SCAN+rVV10's prefactors, which treat the adatom alone, on a held slab, as a quantum harmonic oscillator. The prefactors haven't been checked against measurements, and an error of 0.1 eV in a barrier changes a rate 49-fold at 25 °C and 5.6-fold at 400 °C.", "hopping, in the easiest direction": {"prefactor": "1.4e12, 1.4e12, 1.4e12, 1.4e12 (from vibrations of 1.9, 1.9 and 4.3 THz at the site, and 2.4 and 4.3 THz across the saddle)", "note": "The barrier is under 3 kT from 250 °C in r²SCAN+rVV10, PBEsol and RPBE. The motion is then no longer by separate hops, and the rate is only a scale.", "r²SCAN+rVV10": "1.1e10, 2.9e10, 9.0e10, 1.7e11", "PBEsol": "9.1e9, 2.5e10, 8.0e10, 1.5e11", "RPBE": "3.3e10, 7.0e10, 1.7e11, 2.7e11", "fastest_over_slowest": "3.6, 2.8, 2.1, 1.8"}}, "routes_in_r²SCAN+rVV10": {"barrier for hopping, in the easiest direction": "Routes of this height span the whole plane. On the corrected potential one of them has 2 moves, of 1.6 and 1.6 Å, and advances by (-1.4, -2.4) Å."}, "sites_and_saddles_in_r²SCAN+rVV10": {"lowest site": {"place": "an fcc hollow (above no atom of the second layer)", "nearest_neighbours_A": "3 Ir at 2.72", "height_over_the_clean_slab's_outermost_atom_A": 2.16, "most_displaced_atom_of_the_slab": "Ir, by 0.05 Å", "adatom's_Bader_charge_e": 0.23, "adatom's_Hirshfeld_moment_muB": 0.0, "change_in_the_work_function_eV": -0.64, "atoms_around_the_adatom_A": "Ag 0.00 0.00 0.00; Ir -1.44 -0.83 -2.15; Ir 1.44 -0.83 -2.15; Ir 0.00 1.67 -2.15; Ir 0.00 -3.23 -2.15; Ir -2.80 1.62 -2.15; Ir 2.80 1.62 -2.15"}, "saddle of the hop": {"energy_over_the_lowest_site_eV": 0.125, "place": "a bridge", "nearest_neighbours_A": "2 Ir at 2.65", "height_over_the_clean_slab's_outermost_atom_A": 2.2, "most_displaced_atom_of_the_slab": "Ir, by 0.07 Å", "adatom's_Bader_charge_e": 0.24, "adatom's_Hirshfeld_moment_muB": 0.0, "change_in_the_work_function_eV": -0.66, "adatom's_rough_share_of_the_motion_along_the_path": 0.99, "atoms_around_the_adatom_A": "Ag 0.00 0.00 0.00; Ir 1.47 0.05 -2.21; Ir -1.47 0.05 -2.21; Ir 0.00 -2.37 -2.18; Ir 0.00 2.47 -2.19; Ir -2.80 -2.37 -2.20; Ir 2.80 -2.37 -2.20"}, "other site 1": {"energy_over_the_lowest_site_eV": 0.039, "place": "an hcp hollow (above an atom of the second layer)", "nearest_neighbours_A": "2 Ir at 2.72, 1 Ir at 2.73", "height_over_the_clean_slab's_outermost_atom_A": 2.16, "most_displaced_atom_of_the_slab": "Ir, by 0.05 Å", "adatom's_Bader_charge_e": 0.23, "adatom's_Hirshfeld_moment_muB": 0.0, "change_in_the_work_function_eV": -0.64, "atoms_around_the_adatom_A": "Ag 0.00 0.00 0.00; Ir 1.44 0.83 -2.16; Ir -1.44 0.83 -2.16; Ir 0.00 -1.67 -2.16; Ir 2.80 -1.62 -2.16; Ir 0.00 3.24 -2.17; Ir -2.80 -1.62 -2.16"}}, "clean_surface": {"work_function_eV": {"r²SCAN+rVV10": 5.58, "PBEsol": 5.58, "RPBE": 5.31}, "top_layer's_d_band_centre_from_the_Fermi_level_eV": {"r²SCAN+rVV10": {"Ir": -2.11}}}, "free_atom": {"moment_muB": {"r²SCAN+rVV10": 1.0, "PBEsol": 1.0, "RPBE": 1.0}}, "notes_on_the_results": {"doubts": ["For the lowest site, saddle of the hop, other site 1 and clean slab, the program warned in r²SCAN+rVV10 that it couldn't rule out a lower magnetic state."]}, "run_times": ["r²SCAN+rVV10 relaxation of a bulk metal in the DFT code (1 atoms): 12 s on 8 vCPUs (AMD EPYC).", "r²SCAN+rVV10 relaxation of a clean slab (64 atoms): 1,536 s on 16 vCPUs (AMD EPYC).", "search for sites and paths on the learned potential PET-MAD-S v1.6.0 (65 atoms): 216 s on 8 vCPUs (AMD EPYC).", "r²SCAN+rVV10 single points that steer the search in the DFT code, 2 runs (65 atoms): 10 to 20 s each on one H100.", "search for sites and paths on the learned potential PET-MAD-S v1.6.0, corrected to the DFT points so far, 2 runs (65 atoms): 110 to 241 s each on 8 vCPUs (Intel Xeon).", "r²SCAN+rVV10 points that settle a minimum, and its search for lower states, in the DFT code, 2 runs (65 atoms): 72 to 80 s each on one H100.", "r²SCAN+rVV10 points that settle a saddle, and its search for lower states, in the DFT code (65 atoms): 82 s on one H100.", "r²SCAN+rVV10 single point of a clean slab, with the search for lower states, in the DFT code (64 atoms): 1,918 s on 16 vCPUs (AMD EPYC).", "r²SCAN+rVV10 states of a free atom in the DFT code (1 atoms): 38 s on 8 vCPUs (AMD EPYC).", "r²SCAN+rVV10 single points for the adatom's vibrations in the DFT code, 2 runs (65 atoms): 26 to 34 s each on one H100.", "PBEsol relaxation of a bulk metal in the DFT code (1 atoms): 8 s on 8 vCPUs (AMD EPYC).", "PBEsol relaxation of a clean slab, 2 runs (64 atoms): 31 to 335 s each on 16 vCPUs (AMD EPYC).", "PBEsol single point of a clean slab, with the search for lower states, in the DFT code (64 atoms): 379 s on 16 vCPUs (AMD EPYC).", "PBEsol states of a free atom in the DFT code (1 atoms): 9 s on 8 vCPUs (AMD EPYC).", "PBEsol points that settle a minimum, and its search for lower states, in the DFT code, 2 runs (65 atoms): 26 s each on one H100.", "PBEsol points that settle a saddle, and its search for lower states, in the DFT code (65 atoms): 29 s on one H100.", "RPBE relaxation of a bulk metal in the DFT code (1 atoms): 9 s on 8 vCPUs (AMD EPYC).", "RPBE relaxation of a clean slab, 2 runs (64 atoms): 33 to 1,202 s each on 16 vCPUs (AMD EPYC, Intel Xeon).", "RPBE single point of a clean slab, with the search for lower states, in the DFT code (64 atoms): 307 s on 16 vCPUs (AMD EPYC).", "RPBE states of a free atom in the DFT code (1 atoms): 10 s on 8 vCPUs (AMD EPYC).", "RPBE points that settle a minimum, and its search for lower states, in the DFT code, 2 runs (65 atoms): 30 to 52 s each on one H100.", "RPBE points that settle a saddle, and its search for lower states, in the DFT code (65 atoms): 33 s on one H100."]}